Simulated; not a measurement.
{"title": "N in place of Si, by its depth in Cl-covered Si(110)", "sort": "surface segregation", "process": "epitaxy on Si from the vapour, or its doping, pretreatment or contamination", "equation": "N (deep) + Si (shallow) → N (shallow) + Si (deep)", "surface": "Cl-covered Si(110): unreconstructed. Each dangling bond bears Cl. That layer is crowded, so taking an atom from it also relieves strain.", "series": [{"series": "surface segregation, as the dopant changes (crystal: Si; face: (110); cover: Cl)", "what_changes": "the dopant", "here": "N"}, {"series": "surface segregation, as the face changes (dopant: N; crystal: Si; cover: Cl)", "what_changes": "the face", "here": "(110)"}, {"series": "surface segregation, as the cover changes (dopant: N; crystal: Si; face: (110))", "what_changes": "the cover", "here": "Cl"}, {"series": "surface segregation, as the crystal changes (dopant: N; face: (110); cover: Cl)", "what_changes": "the crystal", "here": "Si"}], "method": {"slab": "The slab has 9 atomic layers, and was built at the bulk's r²SCAN+rVV10 lattice constants. Its lowest layer is held, as is the underside's ending of H. The top's reconstruction and cover were chosen, and weren't tested against others. The dopant was relaxed from the lattice's sites, and from those with four neighbours in the lattice also with one bond stretched. No other form, such as an interstitial, was searched for. For this record DFT relaxed all but the 24 held atoms of the slab's 132 (Si₁₀₇NH₁₂Cl₁₂), in a periodic cell of 11.53 by 10.87 Å at 90° (1.25 nm²) that is 30 Å high.", "dft": "Plane-wave PAW DFT in our DFT code, with a cutoff of 510 eV (around which the plane waves fade out), a 2×2 mesh of k-points shifted from Γ by 0.5 and 0.5 of a step, Gaussian smearing of 0.02 eV and a dipole correction. Each gas is one molecule in a box, at the same cutoff. Structures were converged on r²SCAN+rVV10's own forces, to 0.03 eV/Å unless a doubt says otherwise, by our optimiser, in which a learned potential only chooses the next point. Each energy is then a single point with a search for lower electronic states, magnetic ones included. The values in HSE06-D3(BJ), rev-vdW-DF2, RPBE and ωB97M-V are such single points on r²SCAN+rVV10's structures, and not those methods' own minima or saddles. RPBE has no dispersion term, so can put a state that dispersion binds, as it does a large adsorbed molecule, far too high.", "search": "Each slab was relaxed by DFT from the built lattice, with no search for rebuilt forms, so a lower form may exist."}, "known_errors": ["This sort of step missed our check against measurements. Against 6 measured segregation enthalpies on Si(001) and Ge(001), r²SCAN+rVV10 was off by 0.29 eV on average (53% of their mean size), and too low in 4. On the same structures the error was 0.30 eV (53%) in HSE06-D3(BJ), 0.26 eV (47%) in rev-vdW-DF2, 0.28 eV (51%) in RPBE. Of 9 differences over 0.3 eV between those cases, r²SCAN+rVV10 had the right sign in 8, and was off by 0.39 eV (72%) on average. The references are all one laboratory's, from growth that may not have reached equilibrium, and no compound was checked.", "On our structures, mostly of non-metals, VASP's single points repeated 133 of r²SCAN+rVV10's barriers to 0.008 eV on average (1% of their mean size), and 159 reaction energies to 0.012 eV (1%). A finer k-mesh moved such values by under 0.01 eV on average (under 1%), and by 0.17 eV at most.", "Segregation energies can depend more on the k-mesh than that average, where the dopant gives a carrier. A dopant can also give its carrier to the surface's own states, and its energy then needn't have levelled off by the deep reference's layer.", "Energies are electronic ones, extrapolated to no smearing, with no zero-point, thermal or entropy terms and no spin–orbit coupling. They hold for this slab and coverage, and the slab's size wasn't varied for this case."], "doubts": ["Some of these results are doubtful; see the notes after them."], "values": [{"quantity": "segregation energy to the top atomic layer, with further reactions", "definition": "The neutral slab's energy with the N atom there, less that with it in the sixth atomic layer, so it's negative where the shallower site is favoured. There is one N atom to 125 Å² of the face, so neither state is the dilute bulk's. In a covered site the N atom starts bonded to that site's Cl. A state whose carrier was spread out was also relaxed from the structure and moments of one in which it's trapped. It isn't that of the equation as written, since other bonds have changed too (in the state “N in the top atomic layer”, N5–Cl131 parted).", "eV": {"r²SCAN+rVV10": -0.88, "HSE06-D3(BJ)": -0.92, "rev-vdW-DF2": -0.84, "RPBE": -0.66}, "agreement": "The slab's 3 methods with dispersion agree on the sign, and span 0.08 eV, or 9% of r²SCAN+rVV10's value. RPBE, without dispersion, has the same sign as r²SCAN+rVV10."}, {"quantity": "segregation energy to the second atomic layer", "definition": "The neutral slab's energy with the N atom there, less that with it in the sixth atomic layer, so it's negative where the shallower site is favoured. There is one N atom to 125 Å² of the face, so neither state is the dilute bulk's. In a covered site the N atom starts bonded to that site's Cl. A state whose carrier was spread out was also relaxed from the structure and moments of one in which it's trapped.", "eV": {"r²SCAN+rVV10": -0.74, "HSE06-D3(BJ)": -0.71, "rev-vdW-DF2": -0.8, "RPBE": -0.61}, "agreement": "The slab's 3 methods with dispersion agree on the sign, and span 0.09 eV, or 12% of r²SCAN+rVV10's value. RPBE, without dispersion, has the same sign as r²SCAN+rVV10."}, {"quantity": "segregation energy to the third atomic layer", "definition": "As for the value before, at this site.", "eV": {"r²SCAN+rVV10": -0.15, "HSE06-D3(BJ)": -0.09, "rev-vdW-DF2": -0.27, "RPBE": -0.1}, "agreement": "The slab's 3 methods with dispersion agree on the sign, and span 0.18 eV, or 120% of r²SCAN+rVV10's value. RPBE, without dispersion, has the same sign as r²SCAN+rVV10."}, {"quantity": "segregation energy to the fourth atomic layer", "definition": "As for the value before, at this site.", "eV": {"r²SCAN+rVV10": -0.07, "HSE06-D3(BJ)": 0.0, "rev-vdW-DF2": -0.08, "RPBE": -0.05}, "agreement": "The slab's 3 methods with dispersion span 0.08 eV. RPBE, without dispersion, has the same sign as r²SCAN+rVV10."}, {"quantity": "segregation energy to the top atomic layer, with that site's Cl gone to the gas as ½ Cl₂", "definition": "The energy of the slab with a bare N atom in its top layer and of half a Cl₂ molecule, less that of the wholly covered slab with the N atom in the sixth atomic layer.", "eV": {"r²SCAN+rVV10": -1.17, "HSE06-D3(BJ)": -1.25, "rev-vdW-DF2": -1.2, "RPBE": -1.83}, "agreement": "The slab's 3 methods with dispersion agree on the sign, and span 0.08 eV, or 7% of r²SCAN+rVV10's value. RPBE, without dispersion, has the same sign as r²SCAN+rVV10."}], "notes": ["HSE06-D3(BJ)'s values are less sure, since the program warned of the state “N in the top atomic layer” and the state “N in the second atomic layer” (dispersion reference change, gap may close)."], "states": {"about": "All of these are r²SCAN+rVV10's, unless a key names another method. An atom's number is its place in the cell, and a bonded neighbour is any atom within about 1.3 times the sum of the covalent radii, which at a saddle can be a mere contact. Bader's charges are left out where their basins were doubtful, and on a slab with covalent bonds between like atoms, where their signs can mislead. Löwdin's are on another scale, and are too positive by the electrons that their orbitals miss, as their mean shows. Atoms' moments are Hirshfeld's. A slab's gap and edges are those of the whole thin slab at its k-points, surface states and underside included, so they aren't the material's own. Those points omit Γ, so they can overstate even the slab's gap, and serve only to compare states. Where a molecule has no bound empty level, its LUMO is a state of its box. The dipole is the whole cell's, and is positive where its positive end is on top.", "each": [{"state": "N in the top atomic layer", "formula": "Si₁₀₇NH₁₂Cl₁₂", "forms_relaxed_by_dft": 1, "bonded_neighbours_Å": {"N5": "Si17 1.77, Si2 1.81, Si3 1.81"}, "loewdin_charges_e": {"N5": -0.92, "mean of all atoms": 0.04}, "moments_muB": {"cell": 1.0, "Si29": 0.39}, "gap_eV": {"r²SCAN+rVV10": 0.69, "HSE06-D3(BJ)": 1.02}, "band_edges_from_the_vacuum_eV": {"r²SCAN+rVV10": {"highest_filled": -6.16, "lowest_empty": -5.47}, "HSE06-D3(BJ)": {"highest_filled": -6.47, "lowest_empty": -5.45}}, "dipole_e_Å": -0.87, "positions_Å": "Si2 4.18 1.60 22.26; Si3 7.35 1.60 22.26; N5 5.77 2.31 21.75; Si17 5.77 4.06 21.47"}, {"state": "N in the second atomic layer", "formula": "Si₁₀₇NH₁₂Cl₁₂", "forms_relaxed_by_dft": 3, "bonded_neighbours_Å": {"N17": "Si5 1.86, Si29 1.94, Si21 2.06, Si20 2.08"}, "loewdin_charges_e": {"N17": -0.8, "mean of all atoms": 0.04}, "moments_muB": {"cell": 1.0, "Si20": 0.14, "Si21": 0.13}, "gap_eV": {"r²SCAN+rVV10": 0.32, "HSE06-D3(BJ)": 0.51}, "band_edges_from_the_vacuum_eV": {"r²SCAN+rVV10": {"highest_filled": -5.33, "lowest_empty": -5.02}, "HSE06-D3(BJ)": {"highest_filled": -5.42, "lowest_empty": -4.91}}, "dipole_e_Å": -0.84, "positions_Å": "Si5 5.77 2.89 21.90; N17 5.77 4.04 20.45; Si20 4.05 5.20 20.61; Si21 7.48 5.19 20.61; Si29 5.77 2.90 18.89"}, {"state": "N in the third atomic layer", "formula": "Si₁₀₇NH₁₂Cl₁₂", "forms_relaxed_by_dft": 3, "bonded_neighbours_Å": {"N29": "Si17 1.92, Si41 1.96, Si27 2.07, Si26 2.07"}, "loewdin_charges_e": {"N29": -0.78, "mean of all atoms": 0.04}, "moments_muB": {"cell": 1.0, "Si26": 0.12, "Si27": 0.12}, "gap_eV": {"r²SCAN+rVV10": 0.27, "HSE06-D3(BJ)": 0.47}, "band_edges_from_the_vacuum_eV": {"r²SCAN+rVV10": {"highest_filled": -5.45, "lowest_empty": -5.18}, "HSE06-D3(BJ)": {"highest_filled": -5.54, "lowest_empty": -5.07}}, "dipole_e_Å": -0.84, "positions_Å": "Si17 5.77 3.91 20.15; Si26 4.07 1.57 18.69; Si27 7.46 1.57 18.69; N29 5.77 2.76 18.61; Si41 5.77 3.90 17.02"}, {"state": "N in the fourth atomic layer", "formula": "Si₁₀₇NH₁₂Cl₁₂", "forms_relaxed_by_dft": 2, "bonded_neighbours_Å": {"N41": "Si53 1.84, Si44 1.85, Si45 1.85"}, "loewdin_charges_e": {"N41": -0.86, "mean of all atoms": 0.04}, "moments_muB": {"cell": 1.0, "Si29": 0.48}, "gap_eV": {"r²SCAN+rVV10": 0.9, "HSE06-D3(BJ)": 1.23}, "band_edges_from_the_vacuum_eV": {"r²SCAN+rVV10": {"highest_filled": -6.12, "lowest_empty": -5.22}, "HSE06-D3(BJ)": {"highest_filled": -6.38, "lowest_empty": -5.15}}, "dipole_e_Å": -0.87, "positions_Å": "N41 5.77 4.34 16.33; Si44 4.17 5.23 16.64; Si45 7.36 5.23 16.64; Si53 5.77 3.00 15.07"}, {"state": "N in the sixth atomic layer", "formula": "Si₁₀₇NH₁₂Cl₁₂", "forms_relaxed_by_dft": 2, "bonded_neighbours_Å": {"N65": "Si77 1.84, Si68 1.85, Si69 1.85"}, "loewdin_charges_e": {"N65": -0.86, "mean of all atoms": 0.04}, "moments_muB": {"cell": 1.0, "Si53": 0.46}, "gap_eV": {"r²SCAN+rVV10": 0.84, "HSE06-D3(BJ)": 1.16}, "band_edges_from_the_vacuum_eV": {"r²SCAN+rVV10": {"highest_filled": -6.04, "lowest_empty": -5.21}, "HSE06-D3(BJ)": {"highest_filled": -6.29, "lowest_empty": -5.13}}, "dipole_e_Å": -0.86, "positions_Å": "N65 5.77 4.34 12.49; Si68 4.17 5.23 12.82; Si69 7.36 5.23 12.82; Si77 5.77 2.99 11.23"}, {"state": "N in the top atomic layer, without that site's Cl", "formula": "Si₁₀₇NH₁₂Cl₁₁", "forms_relaxed_by_dft": 1, "bonded_neighbours_Å": {"N5": "Si17 1.80, Si2 1.81, Si3 1.81"}, "loewdin_charges_e": {"N5": -0.91, "mean of all atoms": 0.04}, "gap_eV": {"r²SCAN+rVV10": 1.48, "HSE06-D3(BJ)": 1.89}, "band_edges_from_the_vacuum_eV": {"r²SCAN+rVV10": {"highest_filled": -6.13, "lowest_empty": -4.65}, "HSE06-D3(BJ)": {"highest_filled": -6.45, "lowest_empty": -4.56}}, "dipole_e_Å": -0.79, "positions_Å": "Si2 4.20 1.72 22.33; Si3 7.33 1.72 22.33; N5 5.77 2.56 21.98; Si17 5.77 3.84 20.71"}, {"state": "Cl₂ in the gas", "formula": "Cl₂", "bonded_neighbours_Å": {"Cl1": "Cl2 1.99"}, "loewdin_charges_e": {"Cl1": 0.05, "mean of all atoms": 0.05}, "homo_lumo_gap_eV": {"r²SCAN+rVV10": 3.47, "HSE06-D3(BJ)": 4.75}}]}, "notes_on_the_results": {"doubts": ["As DFT relaxed the state “N in the top atomic layer”, Si17–Cl131 formed.", "The slab is bonded otherwise in the state “N in the top atomic layer” than in “N in the sixth atomic layer” (Si17–Cl131 and Si53–Si65 formed, and N5–Cl131 parted), so the energy between them includes that rebuilding.", "The slab is bonded otherwise in the state “N in the second atomic layer” than in “N in the sixth atomic layer” (Si53–Si65 formed), so the energy between them includes that rebuilding.", "The slab is bonded otherwise in the state “N in the third atomic layer” than in “N in the sixth atomic layer” (Si53–Si65 formed), so the energy between them includes that rebuilding.", "The slab is bonded otherwise in the state “N in the fourth atomic layer” than in “N in the sixth atomic layer” (Si53–Si65 formed, and Si29–N41 parted), so the energy between them includes that rebuilding.", "In the state “N in the top atomic layer”, N5–Cl131 has opened to 2.83 Å, so the dopant doesn't have all of that site's bonds."]}, "run_times": ["r²SCAN+rVV10 relaxation in our DFT code, with the learned potential PET-MAD choosing the steps, 12 runs (131 to 132 atoms): 219 to 5,913 s each on 16 vCPUs (AMD EPYC, Intel Xeon).", "r²SCAN+rVV10 single point in our DFT code, with a search for lower electronic states, 12 runs (131 to 132 atoms): 110 to 925 s each on 16 vCPUs (AMD EPYC, Intel Xeon, Intel Xeon 6975P-C).", "r²SCAN+rVV10 relaxation of a molecule in our DFT code, with the learned potential PET-MAD choosing the steps (2 atoms): 25 s on 8 vCPUs (AMD EPYC).", "r²SCAN+rVV10 single point of a molecule in our DFT code, with a search for lower electronic states (2 atoms): 19 s on 8 vCPUs (AMD EPYC).", "rev-vdW-DF2 single point in our DFT code, with a search for lower electronic states, 6 runs (131 to 132 atoms): 102 to 681 s each on 16 vCPUs (AMD EPYC, Intel Xeon, Intel Xeon Platinum 8488C).", "RPBE single point in our DFT code, with a search for lower electronic states, 6 runs (131 to 132 atoms): 62 to 364 s each on 16 vCPUs (AMD EPYC, Intel Xeon).", "HSE06-D3(BJ) single point in our DFT code, with a search for lower electronic states, 4 runs (131 to 132 atoms): 416 to 957 s each on 16 vCPUs (AMD EPYC, Intel Xeon).", "HSE06-D3(BJ) single point in our DFT code, with a search for lower electronic states, 2 runs (132 atoms): 21 to 25 s each on one H100.", "ωB97M-V single point in our DFT code, with a search for lower electronic states (131 atoms): 2,577 s on 16 vCPUs (AMD EPYC).", "rev-vdW-DF2 single point of a molecule in our DFT code, with a search for lower electronic states (2 atoms): 15 s on 8 vCPUs (Intel Xeon).", "RPBE single point of a molecule in our DFT code, with a search for lower electronic states (2 atoms): 8 s on 8 vCPUs (Intel Xeon).", "HSE06-D3(BJ) single point of a molecule in our DFT code, with a search for lower electronic states (2 atoms): 13 s on 8 vCPUs (Intel Xeon).", "ωB97M-V single point of a molecule in our DFT code, with a search for lower electronic states (2 atoms): 32 s on 8 vCPUs (Intel Xeon)."]}